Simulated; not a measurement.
{"formula": "NaZnVCl6", "space_group": "P-31c", "property": "magnetic ground state among collinear orders", "method": {"name": "r²SCAN+U (U = 1 eV on V)", "program": "dft", "known_error": "On oxides and halides with a U in our tests, it told rightly whether a magnet has a net moment or is an antiferromagnet in 158 of 184, missed measured ordered moments by 0.3 μB on average, and gave an order to 10 of 11 that really have none. Its competing phases and elements may have used any of our builds. Put on one zero, their energies agreed within 0.13 meV per atom in nine of ten, but about one magnetic run in fifty ended in another state."}, "notes": ["The moments are spins alone, and a site's is that within a sphere whose radius is about 0.4 of its atom's shortest bond.", "In our tests on five chlorides and bromides, the gap in r²SCAN with a U was up to 1.5 eV too narrow.", "The nearest spins form triangles, whose three spins can't all be opposed. So a non-collinear order, which this search leaves out, may be lower."], "caution": "Some of these results are doubtful; see the notes after them.", "values": {"magnetic_order": "antiferromagnetic", "kind_of_order_is_decided_in_this_method": false, "net_moment_μB_per_formula_unit": 0.0, "site_moments_μB": {"V": [1.76, -1.76]}, "list_of_orders": [{"order": "the ground state's order (spins opposed in 2/3 of the V–V pairs at 6.26 Å and 1/3 at 7.09 Å)", "energy_meV_per_magnetic_atom": -0.4}, {"order": "spins opposed in 2/3 of the V–V pairs at 6.26 Å and half at 7.09 Å", "energy_meV_per_magnetic_atom": -0.3}, {"order": "spins opposed in 2/3 of the V–V pairs at 6.26 Å and 2/3 at 7.09 Å", "energy_meV_per_magnetic_atom": -0.3}, {"order": "parallel spins", "energy_meV_per_magnetic_atom": 0}]}, "structure": {"cell": {"a": 6.261, "c": 12.196}, "sites": [["Na", "2b", 0, 0, 0], ["Zn", "2c", "1/3", "2/3", 0.25], ["V", "2d", "2/3", "1/3", 0.25], ["Cl", "12i", 0.0076, 0.3623, 0.6387]], "relaxed_in": "r²SCAN+U (U = 1 eV on V)", "starting_structure": "a calculated one from the Alexandria database"}, "ground_state": {"method": "r²SCAN+U", "program": "dft", "energy_above_hull_meV_per_atom": 22}, "notes_on_the_results": {"notes": ["By their coarse meshes of k-points, the list's energies can be several meV off.", "The lowest orders that were compared lie within 1 meV per magnetic atom of each other, so in this method the crystal would order only below about 10 K, if at all, unless other pairs of spins couple more strongly.", "The magnetic order is undecided, since the lowest states are too close to rank with confidence. One of them has a net moment of 2.0 μB per formula unit, and the values are for another. Spins are opposed in 2/3 of the V–V pairs at 6.26 Å and in 1/3 at 7.09 Å. The spins form (100) layers 1.8 to 3.6 Å apart, two up and two down. With its spins parallel, the net moment is 2.00 μB per formula unit, which counts the spin outside the spheres too.", "This is the lowest state found from seven collinear starts. The list's distances and energies, per V, are from rougher runs with fewer k-points, on the structure relaxed from parallel spins. With the full k-points, and relaxed only where that promised a gain, this state lies 0.4 meV per V below parallel spins. Relaxing this order promised next to no gain, so its structure is the one to which the parallel start relaxed. The gap depends on the order: in r²SCAN+U and on the same k-points, another state, with a net moment of 2.0 μB per formula unit, has a gap that is 0.21 eV narrower. The list leaves out further states, from +0.1 up.", "The electrons with a U may settle in several states, and this is the lowest that a search found in this cell."]}}